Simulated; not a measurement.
{"formula": "Bi2SiO5", "space_group": "Cmc2_1", "property": "point defect", "of": {"defect": "Sm on Bi's site"}, "method": {"name": "HSE06 supercell at one k-point, with the atoms held where r²SCAN left them after a search in PBEsol, and corrected for its size, with the 4f electrons of Sm held in the core, as many as Sm³⁺ has", "program": "VASP 6.6.1, with our DFT code for the band gap and the permittivities, and pydefect 0.10.1 for the correction", "known_error": "This sort of defect wasn't checked systematically, but donors' levels deeper than 0.1 eV were 0.3 eV from measured ones on average, and anion vacancies' 0.5 eV; any level at which the 4f shell of Sm gains or loses an electron is missing, and so is any charge that needs one."}, "notes": ["Charges from +4 to −2 were calculated, in a supercell of 64 atoms whose images lie 9.7 Å apart. There, at one mean-value k-point, away from Γ, VASP relaxed 22 defect structures with PBEsol, and then, with r²SCAN, the best at each charge that the defect held. A relaxation stops, often at its first step in the second functional, once it is predicted to gain under 4 meV more in the first or 8 meV in the second, and that gain is counted. One that runs out of steps may have up to 50 meV left. The size correction (after Kumagai and Oba) uses a static permittivity of 16 to 46 by axis.", "An electron that might trap itself beside it wasn't sought. This Sm has no valence electron left to give once the defect's charge is 0, so at +2 the further holes are on the host's atoms, some of which may have formed a new bond. Only the nearest neighbours are listed, so longer bonds may be left out.", "The remaining notes are on the crystal's structure and ground state.", "With spin–orbit coupling a gap in r²SCAN is usually too narrow, so it needn't be nearer the real one than the gap without."], "caution": "Some of these results are doubtful; see the notes after them.", "values": {"host_band_gap_eV": 4.02, "stable_charges": [2, 0], "further_charges_may_be_stable": true, "transition_levels": [{"charges": "+2/0", "above_valence_band_eV": 0.67, "below_conduction_band_eV": 3.36}]}, "structure": {"cell": {"a": 15.236, "b": 5.49, "c": 5.34}, "sites": [["Bi", "8b", 0.1654, 0.2186, 0], ["Si", "4a", 0, 0.3223, 0.4382], ["O", "4a", 0, 0.4777, 0.7036], ["O", "8b", 0.0909, 0.1741, 0.4179], ["O", "8b", 0.2512, 0.4864, 0.2248]], "relaxed_in": "r²SCAN", "starting_structure": "a calculated one from the Materials Project"}, "ground_state": {"method": "r²SCAN", "program": "our DFT code", "energy_above_hull_meV_per_atom": 11, "magnetic_order": "none"}, "notes_on_the_results": {"notes": ["VASP then ran HSE06 on five of the defect's structures and on the perfect cell, with the atoms held. Those are the states that were stable in r²SCAN or might become so, and the hybrid hasn't tested any other charge. The valence-band top is the perfect cell's highest level, moved by r²SCAN's step from its k-point to the true top, and the gap of 4.0 eV is HSE06's by our DFT code. These values leave out spin–orbit coupling, which narrows the ground state's gap by 0.35 eV.", "A charge of +3 isn't counted, since in r²SCAN the last carrier at +3 lies on the host, and is repelled by the defect.", "As the Fermi level rises through the gap, the defect's charge seems to go from +3 to +2, then 0. (+3/+2) isn't settled, and came out 0.43 eV above the valence-band top and 3.59 eV below the conduction-band bottom. (+2/0) lies 0.67 eV above the valence-band top and 3.36 eV below the conduction-band bottom. It takes more than one electron at once (negative U), and there the charge +1 lies 0.61 eV higher. No negative state was found to be stable in the gap.", "Counting from the valence-band top, the study from r²SCAN's energies, in the same gap, has (+3/+2) at 0.46 eV; (+2/0) at 0.57 eV. Not all of that study's levels are settled.", "At a charge of 0, it has 6 O at 2.33 to 2.46 Å, where Bi had 6 O at 2.16 to 2.55 Å. At a charge of +2, it has 8 O at 2.28 to 2.75 Å, where Bi had 6 O at 2.16 to 2.55 Å, and lies 0.4 Å off the site, and one O atom has moved 1.1 Å off its site. At a charge of +3, with one unpaired electron and 89% of the atoms' spin on two O, it has 8 O at 2.35 to 2.69 Å, where Bi had 6 O at 2.16 to 2.55 Å, and lies 0.5 Å off the site, and one O atom has moved 0.9 Å off its site.", "At a charge of +3, HSE06 leaves a force of 1.3 eV/Å, net of any in the perfect cell, on an atom, so that state might gain up to some tenths of an eV by relaxing.", "At a charge of 0 at least one starting structure didn't settle, or rearranged the whole cell, and is left out. The 4f electrons of Sm are held in the core, so any band edge, level or trapping that they would bring is left out.", "In the study in r²SCAN, but for the move of the valence-band top to HSE06's, the last hole at a charge of +2 is bound hardly more deeply, if at all, than one that traps itself in the perfect crystal, which gains 0.32 eV with its self-interaction avoided. So it may belong or pass to the host, and that charge may not be stable. In such a compound of Bi, HSE06's gap may be too wide as well as too narrow, and the levels' depths err with it.", "The remaining notes are on the crystal's structure and ground state.", "Without spin–orbit coupling, a wide gap in r²SCAN of an oxide of Bi is typically within about 10% of the measured edge of absorption."]}, "run_times": {"this_property": ["Our DFT code, HSE06 single point (16 atoms, 24 k-points): 20 s on 16 vCPUs (AMD EPYC).", "Our DFT code, r²SCAN single point with band energies (16 atoms, 100 k-points, bands at 4 k-points): 19 s on 4 vCPUs (AMD EPYC).", "Our DFT code, r²SCAN DFPT Γ-point phonons, permittivity and Born charges with their ground state (16 atoms, 36 k-points, 36-point k-mesh for the density and further k-points of its own for the field's response): 72 s on 4 vCPUs (AMD EPYC 9R05).", "Our DFT code, r²SCAN DFPT Γ-point phonons with their ground state (16 atoms, 200 k-points): 54 s on 16 vCPUs (AMD EPYC).", "pydefect, finite-size charge corrections, 35 runs: 2 to 7 s each on 4 vCPUs, summing to 1.9 min.", "Its runs, timed or not, include those on the perfect crystal, and the semilocal search for the defect's structures."]}}